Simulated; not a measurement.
{"formula": "Er2Ti3Si4", "space_group": "P4_12_12", "property": "magnetic moments under pressure", "method": {"name": "r²SCAN, from cells of slightly less and more volume with the shape and atoms relaxed, at 0 K", "program": "our DFT code", "known_error": "In our tests of r²SCAN on three strongly magnetic metals, the net moment's fall with pressure was within 12% of the measured one in two of them, but three times too small in YFe₂, and in 29 crystals whose d ln m/d ln V was 1 or more, another meta-GGA found no magnetic order in half, and typically differed by a factor of two in the rest; none of those tests used our PAW files with 4f in the core."}, "notes": ["The remaining notes are on the crystal's structure and ground state.", "Er is calculated as trivalent, with its 4f electrons held in the core, so their moment and levels are left out. Its PAW file is pslibrary's, regenerated with an added f projector that was set by agreement with VASP."], "caution": "The crystal's structure or ground state is in some doubt; see the notes after the results.", "values": {"log_moment_slope_with_log_volume": 5.04, "hydrostatic_bulk_modulus_GPa": 121}, "structure": {"cell": {"a": 7.01, "c": 12.856}, "sites": [["Er", "8b", 0.0005, 0.3408, 0.0337], ["Ti", "4a", 0.672, 0.672, 0], ["Ti", "8b", -0.0077, 0.8478, 0.1243], ["Si", "8b", 0.0473, 0.7087, 0.9358], ["Si", "8b", 0.1311, 0.2044, 0.8171]], "relaxed_in": "r²SCAN", "starting_structure": "a measured one from the Crystallography Open Database"}, "ground_state": {"method": "r²SCAN", "program": "our DFT code", "energy_above_hull_meV_per_atom": 0, "magnetic_order_without_4f_moments": "ferromagnetic"}, "notes_on_the_results": {"notes": ["With 2% less and more volume (steps of 0.02 in ln V), and the shape and atoms relaxed, in the same magnetic order, the pressure changes by +2.53 and −2.32 GPa, which is a bulk modulus of 121 GPa. Each 1% of volume changes a by 0.34% and c by 0.32%.", "The integral of the spin density's size, which is 0.17 μB per atom, changes by −9.30% when squeezed and by +10.86% when stretched, so d ln m/d ln V is 5.04. The net moment changes by −0.110 and +0.129 μB per formula unit.", "The remaining notes are on the crystal's structure and ground state.", "DFT often gives a metal weak moments, outside its 4f shells, that the real one lacks, so this one's may not be real. In the real crystal, ordered 4f spins can induce such weak moments, and set their order."]}, "run_times": {"this_property": ["Our DFT code, r²SCAN relaxation in a fixed cell, 5 runs (36 atoms, 150 k-points, spin-polarised): from 3.2 min (3 steps) to 5.0 min (4 steps) on 16 vCPUs (Intel Xeon), summing to 21 min."]}}